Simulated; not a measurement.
{"title": "CH₃Cl breaking its C–Cl bond, on bare Cu(110)", "sort": "an etchant's dissociation", "process": "chemical etching, by neutral molecules or atoms in a vacuum, with no ions, light or solvent", "equation": "the surface + CH₃Cl(g) → CH₃ (on 2 Cu) + Cl (on 2 Cu)", "notation": "A star marks an atom that is bound to the rest of the solid, a dot a dangling bond, and (g) one molecule or atom in the gas.", "surface": "bare Cu(110).", "molecules": ["CH₃Cl, chloromethane"], "series": [{"series": "A molecule breaks one of its bonds on a bare surface (the surface: bare Cu(110))", "what_changes": "the etchant", "here": "CH₃Cl"}, {"series": "A molecule breaks one of its bonds on a bare surface (the etchant: CH₃Cl)", "what_changes": "the surface and its site", "here": "bare Cu(110)"}], "method": {"slab": "The slab was cut from the bulk crystal, with 6 atomic layers. The lowest 2 are held at the bulk's places. For this record DFT relaxed all but the 24 held atoms of the slab's 72 (Cu₇₂), in a periodic cell of 10.07 by 10.68 Å at 90° (1.08 nm²) that is 22.5 Å high.", "dft": "Plane-wave PAW DFT, with a cutoff of 510 eV (around which the plane waves fade out), a 4×4 mesh of k-points shifted from Γ by 0.5 and 0.5 of a step, Gaussian smearing of 0.2 eV and a dipole correction. Each gas is one molecule in a box, at the same cutoff. Structures were converged on r²SCAN+rVV10's own forces, to 0.03 eV/Å unless a doubt says otherwise, by our optimiser, in which a learned potential only chooses the next point. Each energy is then a single point with a search for lower electronic states, magnetic ones included. The values in rev-vdW-DF2 and RPBE are such single points on r²SCAN+rVV10's structures, and not those methods' own minima or saddles. RPBE has no dispersion term, so can put a state that dispersion binds, as it does a large adsorbed molecule, far too high.", "search": "Paths were searched with the potential PET-MAD (PET-MAD-S 1.6, learned from r²SCAN without spin), with D3(BJ) added. From 8 choices of reacting atoms it relaxed 111 poses with the bonds half made, tried to climb from 17 of them to saddles, and drove the bonds from 10 other starts, and found 20 paths, repeats included. The choices were of these sorts: with only Cl drawn to Cu; with Cl drawn to Cu and C to Cu. 7 of the lowest paths were then tried in DFT. The record gives one that runs downhill from the gas if there is one, and otherwise the lowest, preferring those without side reactions. Each saddle has a negative curvature in DFT, and was followed down on both sides. A lower path, or another reaction altogether, may exist. Any barrier between the gas and the path's start wasn't searched for in DFT. Beside those counts, a second search from 40 new starts, with another learned potential, offered DFT two further paths. The lowest product was sought from poses of the whole gas, and then by 393 relaxations in another learned potential, with the fragments set down at random sites or as in like cases' products. DFT relaxed 4 of the forms that those searches gave. The times that are listed leave out those searches' runs on the potentials.", "zero_point_terms": "They are harmonic, from the vibrations of 6 atoms at and around the reacting bonds, with all the others held.", "warnings": "The optimiser's points go through the program's interface for dynamics, which can warn of a trajectory's energy whenever the search jumps to an unrelated structure. A real change of electronic state at a given structure shows against its single point, and is then listed as a doubt."}, "known_errors": ["This sort of step hasn't been checked against measurements. Where 17 saddles from the same search were set against experiments, mostly for small molecules on silicon and metals, r²SCAN+rVV10's energy from the gas was off by 0.38 eV on average (70% of their mean size), and too low in 16. In a related check of 14 measured bonds of H, O, Cl and I atoms to metals, r²SCAN+rVV10 overbound by a mean 12% (28% in the four with a halogen), where RPBE erred by 5%.", "In a random 44 steps with a whole barrier, a harder search from another seed moved that by a mean 0.04 eV (3%), and lowered no highest saddle by over 0.05 eV, but in two it found only a barrier 0.3 or 0.5 eV (5 or 48%) higher. Of eight with a partial or stray path, it lowered one by 1.05 eV (75% of those barriers' mean). Of 11 with no barrier, it gave a saddle in one. ", "Energies are electronic ones, extrapolated to no smearing, with no zero-point, thermal or entropy terms and no spin–orbit coupling. They hold for this slab and coverage, and the slab's size wasn't varied for this case."], "doubts": ["Some of these results are doubtful; see the notes after them."], "reacting_bonds": {"mechanism_searched": "One C–Cl bond parts. The halves were drawn towards open atoms of the surface, but are free to end anywhere, or to part further.", "site_and_mechanism": "with only Cl drawn to Cu", "bonds_to_break": ["Cl77–C73"], "pairs_that_the_search_drew_together": ["Cu61–Cl77"]}, "outcome": "One saddle was found on the path.", "values": [{"quantity": "barrier", "definition": "The energy of the saddle less that of the path's start.", "eV": {"r²SCAN+rVV10": 0.66, "rev-vdW-DF2": 0.71, "RPBE": 0.87}, "agreement": "The slab's 2 methods with dispersion span 0.05 eV, or 8% of r²SCAN+rVV10's value.", "zero_point_term_to_add_eV": {"r²SCAN+rVV10": -0.09}}, {"quantity": "saddle's energy from the gas", "definition": "The energy of the saddle less that of the reactants apart. It's negative where the saddle lies below the gas's level.", "eV": {"r²SCAN+rVV10": 0.05, "rev-vdW-DF2": 0.29, "RPBE": 1.06}, "agreement": "The slab's 2 methods with dispersion agree on the sign, and span 0.24 eV. RPBE, without dispersion, has the same sign as r²SCAN+rVV10.", "zero_point_term_to_add_eV": {"r²SCAN+rVV10": -0.07}}, {"quantity": "reverse barrier", "definition": "The energy of the saddle less that of the path's end.", "eV": {"r²SCAN+rVV10": 2.27, "rev-vdW-DF2": 2.0, "RPBE": 2.04}, "agreement": "The slab's 2 methods with dispersion span 0.27 eV, or 12% of r²SCAN+rVV10's value.", "zero_point_term_to_add_eV": {"r²SCAN+rVV10": 0.0}}, {"quantity": "largest rise", "definition": "Each method's own largest rise from one state to a later one, between the reactants and the products, among the states that it calculated. In r²SCAN+rVV10 it's from the path's start to the saddle.", "eV": {"r²SCAN+rVV10": 0.66, "rev-vdW-DF2": 0.71, "RPBE": 1.06}, "agreement": "The slab's 2 methods with dispersion span 0.05 eV, or 8% of r²SCAN+rVV10's value.", "zero_point_term_to_add_eV": {"r²SCAN+rVV10": -0.09}}, {"quantity": "adsorption energy", "definition": "The energy of the path's start less that of the reactants apart. It's negative where the gas binds, before it reacts. Only places near the reacting sites were searched.", "eV": {"r²SCAN+rVV10": -0.61, "rev-vdW-DF2": -0.42, "RPBE": 0.19}, "agreement": "The slab's 2 methods with dispersion agree on the sign, and span 0.19 eV, or 31% of r²SCAN+rVV10's value. RPBE, without dispersion, has the opposite sign to r²SCAN+rVV10.", "zero_point_term_to_add_eV": {"r²SCAN+rVV10": 0.02}}, {"quantity": "reaction energy", "definition": "The energy of the path's end less that of the reactants apart. It's negative where the step releases energy. The product is the minimum in which this path ends, and may not be the lowest.", "eV": {"r²SCAN+rVV10": -2.23, "rev-vdW-DF2": -1.71, "RPBE": -0.98}, "agreement": "The slab's 2 methods with dispersion agree on the sign, and span 0.52 eV, or 23% of r²SCAN+rVV10's value. RPBE, without dispersion, has the same sign as r²SCAN+rVV10.", "zero_point_term_to_add_eV": {"r²SCAN+rVV10": -0.07}}], "rate_constants": {"about": "log₁₀ of rates in s⁻¹ over one saddle at one site, by harmonic transition-state theory. Each takes its method's energies, and r²SCAN+rVV10's quantum vibrations of the atoms that the zero-point terms cover, with those under 50 cm⁻¹ raised to that. The spread is that of the methods with dispersion. It isn't the whole error, since tunnelling, other paths, anharmonic motion and the other atoms' entropy are left out. None is given where a barrier is too low for the theory, or from a molecule that the method binds by under 3kT. They haven't been checked against measurements, and aren't rates of growth or etching.", "tables": [{"of": "From the gas over the saddle. It's for a free site and an ideal gas at 1 Torr, and holds while adsorbed molecules mostly desorb again. None is given where they would mostly fill the site.", "rates": [{"celsius": 25, "log10_per_second": {"r²SCAN+rVV10": 2.0, "rev-vdW-DF2": -2.1, "RPBE": -15.1}, "spread_in_decades": 4.1}, {"celsius": 250, "log10_per_second": {"r²SCAN+rVV10": 2.3, "rev-vdW-DF2": -0.1, "RPBE": -7.5}, "spread_in_decades": 2.4}, {"celsius": 600, "log10_per_second": {"r²SCAN+rVV10": 2.7, "rev-vdW-DF2": 1.3, "RPBE": -3.2}, "spread_in_decades": 1.4}]}, {"of": "From the path's start over the saddle. The molecule can desorb instead, so this doesn't rank gases by how readily they react.", "rates": [{"celsius": 25, "log10_per_second": {"r²SCAN+rVV10": 2.6, "rev-vdW-DF2": 1.7, "RPBE": null}, "spread_in_decades": 0.9}, {"celsius": 250, "log10_per_second": {"r²SCAN+rVV10": 6.9, "rev-vdW-DF2": 6.4, "RPBE": null}, "spread_in_decades": 0.5}, {"celsius": 600, "log10_per_second": {"r²SCAN+rVV10": 9.2, "rev-vdW-DF2": 8.9, "RPBE": null}, "spread_in_decades": 0.3}]}, {"of": "Backwards from the path's end over the saddle.", "rates": [{"celsius": 25, "log10_per_second": {"r²SCAN+rVV10": -25.9, "rev-vdW-DF2": -21.3, "RPBE": -21.9}, "spread_in_decades": 4.6}, {"celsius": 250, "log10_per_second": {"r²SCAN+rVV10": -9.2, "rev-vdW-DF2": -6.6, "RPBE": -7.0}, "spread_in_decades": 2.6}, {"celsius": 600, "log10_per_second": {"r²SCAN+rVV10": -0.4, "rev-vdW-DF2": 1.2, "RPBE": 1.0}, "spread_in_decades": 1.6}]}]}, "notes": ["A separate search over sites and conformers found no product of this equation alone that lies more than 0.05 eV below this path's."], "states": {"about": "All of these are r²SCAN+rVV10's, unless a key names another method. An atom's number is its place in the cell, and a bonded neighbour is any atom within about 1.3 times the sum of the covalent radii, which at a saddle can be a mere contact. Energies count from the surface before the step, with any arriving gas far away. An imaginary wavenumber is from DFT's curvature along a direction that the optimiser's model gave, so its size is a lower limit. Stiff vibrations are the harmonic ones above 1300 cm⁻¹, of the atoms around the reacting bonds alone. Atoms' moments are Hirshfeld's. Where a molecule has no bound empty level, its LUMO is a state of its box. A d band's centre is taken from 10 eV below the Fermi level to 5 eV above. The dipole is the whole cell's, and is positive where its positive end is on top.", "in_order": [{"state": "the surface before the step", "is": "a minimum", "bonded_neighbours_Å": {"Cu61": "Cu41 2.45, Cu49 2.46, Cu50 2.46, Cu52 2.46, Cu53 2.46, Cu70 2.52, Cu64 2.52"}, "bader_charges_e": {"Cu61": 0.0}, "work_function_eV": 4.54, "d_band_centres_from_the_fermi_level_eV": {"Cu61": -2.46}, "dipole_e_Å": -0.02}, {"state": "the arriving gas", "is": "a molecule of CH₃Cl", "lengths_Å": {"Cl77–C73": 1.78}, "stiff_vibrations_per_cm": [1375, 1478, 1480, 3066, 3168, 3169], "bonded_neighbours_Å": {"C73": "H76 1.09, H75 1.09, H74 1.09, Cl77 1.78", "Cl77": "C73 1.78"}, "bader_charges_e": {"C73": 0.17, "Cl77": -0.3}, "homo_lumo_gap_eV": {"r²SCAN+rVV10": 7.02}}, {"state": "the path's start", "is": "a minimum", "energy_eV": -0.61, "lengths_Å": {"Cl77–C73": 1.81, "Cu61–Cl77": 2.54}, "stiff_vibrations_per_cm": [1354, 1450, 1451, 3039, 3148, 3175], "bonded_neighbours_Å": {"Cu61": "Cu41 2.45, Cu53 2.46, Cu52 2.46, Cu50 2.49, Cu49 2.50, Cu64 2.51, Cu70 2.54, Cl77 2.54", "C73": "H76 1.09, H74 1.09, H75 1.09, Cl77 1.81", "Cl77": "C73 1.81, Cu70 2.54, Cu61 2.54"}, "bader_charges_e": {"Cu61": 0.09, "C73": 0.12, "Cl77": -0.3, "sum over the atoms from the gas": 0.02}, "work_function_eV": 3.82, "dipole_e_Å": 0.4, "other_bonds_since_the_reactants": "Cu70–Cl77 formed"}, {"state": "the saddle", "is": "a saddle", "energy_eV": 0.05, "lengths_Å": {"Cl77–C73": 2.31, "Cu61–Cl77": 2.33}, "imaginary_wavenumber_per_cm": 422, "stiff_vibrations_per_cm": [1350, 1393, 3012, 3213, 3216], "bonded_neighbours_Å": {"Cu61": "Cl77 2.33, Cu53 2.46, Cu41 2.48, Cu52 2.50, Cu50 2.50, Cu64 2.52, Cu70 2.54, Cu49 2.55", "C73": "H75 1.08, H74 1.08, H76 1.09", "Cl77": "Cu61 2.33, Cu70 2.33"}, "bader_charges_e": {"Cu61": 0.17, "C73": -0.06, "Cl77": -0.46, "sum over the atoms from the gas": -0.37}, "moments_muB": {"cell": 0.47, "Cu61": 0.0, "C73": 0.32, "Cl77": 0.08}, "work_function_eV": 4.37, "dipole_e_Å": 0.05, "other_bonds_since_the_reactants": "Cu70–Cl77 formed"}, {"state": "the path's end", "is": "a minimum", "energy_eV": -2.23, "lengths_Å": {"Cl77–C73": 3.62, "Cu61–Cl77": 2.25}, "stiff_vibrations_per_cm": [1385, 1412, 2946, 2989, 3110], "bonded_neighbours_Å": {"Cu61": "Cl77 2.25, Cu53 2.48, Cu52 2.49, Cu41 2.50, Cu64 2.51, Cu50 2.53, Cu49 2.53, Cu70 2.57", "C73": "H76 1.09, H74 1.10, H75 1.10, Cu72 2.07, Cu63 2.07", "Cl77": "Cu61 2.25, Cu70 2.25"}, "bader_charges_e": {"Cu61": 0.21, "C73": -0.39, "Cl77": -0.58, "sum over the atoms from the gas": -0.89}, "work_function_eV": 4.7, "dipole_e_Å": -0.15, "other_bonds_since_the_reactants": "Cu63–C73, Cu70–Cl77 and Cu72–C73 formed"}]}, "structures": {"about": "Positions in Å of the reacting groups and the atoms that hold them, with the vacuum along +z. The minima and saddles are r²SCAN+rVV10's. The slab is periodic in its plane, so two bonded atoms may be printed a cell apart.", "the path's start": "Cu41 7.55 0.00 9.78; Cu49 6.29 -1.79 11.06; Cu50 6.29 1.79 11.05; Cu52 8.81 -1.78 11.09; Cu53 8.81 1.78 11.08; Cu61 7.56 0.01 12.24; Cu63 7.55 -3.57 12.20; Cu64 10.08 0.00 12.22; Cu70 5.02 0.01 12.24; Cu72 5.04 -3.57 12.20; C73 6.30 -1.59 15.12; H74 5.40 -2.08 14.75; H75 7.19 -2.08 14.74; H76 6.30 -1.49 16.20; Cl77 6.29 0.09 14.44", "the saddle": "Cu41 7.55 0.00 9.80; Cu49 6.29 -1.78 11.03; Cu50 6.29 1.80 11.03; Cu52 8.80 -1.78 11.10; Cu53 8.82 1.78 11.07; Cu61 7.56 0.05 12.28; Cu63 7.54 -3.61 12.21; Cu64 10.08 0.01 12.21; Cu70 5.03 0.05 12.28; Cu72 5.05 -3.61 12.22; C73 6.28 -2.25 14.48; H74 5.33 -2.26 13.95; H75 7.21 -2.27 13.93; H76 6.29 -2.60 15.51; Cl77 6.30 0.05 14.24", "the path's end": "Cu41 7.56 0.00 9.80; Cu49 6.29 -1.77 11.03; Cu50 6.29 1.78 11.03; Cu52 8.80 -1.79 11.07; Cu53 8.82 1.77 11.06; Cu61 7.58 0.01 12.30; Cu63 7.51 -3.57 12.29; Cu64 10.08 -0.01 12.19; Cu70 5.01 0.01 12.30; Cu72 5.08 -3.56 12.29; C73 6.29 -3.57 13.97; H74 5.44 -2.99 14.34; H75 7.16 -3.00 14.34; H76 6.29 -4.56 14.42; Cl77 6.29 0.05 14.14"}, "notes_on_the_results": {"doubts": ["The single point of the saddle has a force of 0.53 eV/Å, where the run that made its structure had 0.01. That run had no spin, and the single point has moments."]}, "run_times": ["search for the step's paths with the learned potential PET-MAD and D3(BJ) (77 atoms): 953 s on 16 vCPUs (AMD EPYC).", "starts for a second search with the learned potential PET-MAD and D3(BJ) (77 atoms): 206 s on 8 vCPUs (Intel Xeon).", "searches for saddles and their ends with a learned potential, and not DFT (77 atoms): 229 s on one shared H100.", "single points on a second search's paths with the learned potential PET-MAD and D3(BJ) (77 atoms): 52 s on 4 vCPUs (AMD EPYC).", "r²SCAN+rVV10 relaxation, with the learned potential PET-MAD choosing the steps, 7 runs (72 to 77 atoms): 168 to 559 s each on 16 vCPUs (AMD EPYC, AMD EPYC 9755, Intel Xeon 6975P-C).", "r²SCAN+rVV10 single point, with a search for lower electronic states, 10 runs (72 to 77 atoms): 564 to 3,601 s each on 16 vCPUs (AMD EPYC, AMD EPYC 9755, AMD EPYC 9R45, Intel Xeon, Intel Xeon 6975P-C).", "r²SCAN+rVV10 relaxation of a molecule in the DFT code, with the learned potential PET-MAD choosing the steps (5 atoms): 14 s on 8 vCPUs (AMD EPYC).", "r²SCAN+rVV10 single point of a molecule in the DFT code, with a search for lower electronic states (5 atoms): 18 s on 8 vCPUs (AMD EPYC).", "r²SCAN+rVV10 search for saddles and their ends in the DFT code, with the learned potential PET-MAD choosing the steps (77 atoms): 6,418 s on 16 vCPUs (AMD EPYC).", "rev-vdW-DF2 single point of a molecule in the DFT code, with a search for lower electronic states (5 atoms): 15 s on 8 vCPUs (AMD EPYC).", "RPBE single point of a molecule in the DFT code, with a search for lower electronic states (5 atoms): 9 s on 8 vCPUs (AMD EPYC).", "rev-vdW-DF2 single point, with a search for lower electronic states (72 atoms): 364 s on 16 vCPUs (AMD EPYC).", "RPBE single point, with a search for lower electronic states (72 atoms): 451 s on 16 vCPUs (Intel Xeon).", "rev-vdW-DF2 single points on 3 structures in the DFT code, with a search for lower electronic states (77 atoms): 1,516 s on 32 vCPUs (AMD EPYC 9755).", "RPBE single points on 3 structures in the DFT code, with a search for lower electronic states (77 atoms): 1,025 s on 32 vCPUs (Intel Xeon).", "r²SCAN+rVV10 force constants by finite differences in the DFT code, 4 runs (72 to 77 atoms): 377 to 3,021 s each on 16 vCPUs (AMD EPYC, Intel Xeon).", "r²SCAN+rVV10 force constants by finite differences in the DFT code (5 atoms): 63 s on 8 vCPUs (AMD EPYC)."]}